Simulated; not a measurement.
{"formula": "Cr2PdPt5", "space_group": "Pbam", "property": "relaxed structure and formation energy", "method": {"name": "r²SCAN", "program": "our DFT code", "known_error": "On magnetic metals in our tests, it missed measured formation enthalpies by 0.08 eV per atom and volumes by 2% on average. Its competing phases and elements may have used any of our builds. Put on one zero, their energies agreed within 0.13 meV per atom in nine of ten, but about one magnetic run in fifty ended in another state."}, "notes": ["A learned potential took the relaxation's first steps, and DFT finished it. No distortion of lower symmetry was looked for, except any that an order of spins or orbitals brings, so the crystal may be unstable against one.", "The values with spin–orbit coupling rest on a further run, with no atom moved and the spins started along c. All the others leave it out. In our tests on six compounds, our DFT code and VASP differed by 0.01 eV per atom on average in the coupling's effect on the formation energy.", "The hull is built from a list of measured and predicted phases of these elements, in the same method. Most of those were relaxed by a learned potential and then loosely by DFT, which in a few left the potential's cell as it was.", "In our tests the cohesive energies of 22 transition metals missed by 0.4 eV per atom on average, and a compound carries its elements' errors in proportion.", "The states at the Fermi level are averaged over about 0.1 eV.", "A label such as Pt1 counts that element's sites, in the structure's order.", "The formation energy is relative to antiferromagnetic bcc Cr, fcc Pd (ferromagnetic in r²SCAN, unlike the real metal; the moments lower that metal by about 10 meV per Pd atom) and fcc Pt.", "Our list of phases has no other structure of this formula, so none was compared.", "r²SCAN puts the magnetic metals Cr, Fe and Co too low in energy beside many of their compounds, so one that has been made can seem unstable, most of all where that element is among its competing phases. In our tests, the formation energies of CoSb, Co₂P, Zr₂Co, HfCo₂, FeGe, FeSi and Cr₃Si lay about 0.1 to 0.2 eV per atom above measured ones, but those of Pt's alloys with Cr or Fe (CrPt₃, FePt, FePt₃ and Fe₃Pt) lay about as far below.", "r²SCAN can give a metal moments that are too large, or that the real one lacks, and can choose the wrong order."], "structure": {"cell": {"a": 5.519, "b": 11.041, "c": 3.901}, "sites": [["Cr", "4g", 0.2509, 0.3747, 0], ["Pd", "2b", 0, 0, 0.5], ["Pt", "2d", 0, 0.5, 0.5], ["Pt", "4g", 0.253, 0.1251, 0], ["Pt", "4h", -0.0029, 0.7507, 0.5]], "relaxed_in": "r²SCAN", "before_relaxation": {"source": "a guess, made by putting other elements into another crystal's structure, and relaxing or resizing it with learned potentials", "space_group": "Pbam", "cell": {"a": 5.512, "b": 11.025, "c": 3.893}, "sites": [["Cr", "4g", 0.2461, 0.3741, 0], ["Pd", "2b", 0, 0, 0.5], ["Pt", "2d", 0, 0.5, 0.5], ["Pt", "4g", 0.2473, 0.1244, 0], ["Pt", "4h", 0.0068, 0.7511, 0.5]]}}, "values": {"formation_energy_eV_per_atom": -0.309, "energy_above_hull_meV_per_atom": 16, "cohesive_energy_eV_per_atom": 5.24, "band_gap_eV": 0.0, "states_at_fermi_level_per_eV_per_atom": 1.24, "unenhanced_sommerfeld_coefficient_mJ_per_K2_per_mol_of_atoms": 2.93, "density_g_per_cm3": 16.57, "volume_Å3_per_atom": 14.86, "magnetic_order": "antiferromagnetic", "kind_of_order_is_decided_in_this_method": true, "net_moment_μB_per_formula_unit": 0.0, "formation_energy_with_spin_orbit_eV_per_atom": -0.298, "band_gap_with_spin_orbit_eV": 0.0, "states_at_fermi_level_with_spin_orbit_per_eV_per_atom": 1.2, "dimensions_of_bonding": 3, "is_polar": false, "nearest_neighbours_Å": {"Cr–Pt": 2.75, "Pd–Pt": 2.75, "Pt–Pt": 2.75}, "neighbours": {"Cr": "10 Pt (1 at 2.75, 8 at 2.76 and 1 at 2.77 Å) and 2 Pd at 2.76 Å [cuboctahedron]", "Pd": "8 Pt (2 at 2.75, 2 at 2.76 and 4 at 2.77 Å) and 4 Cr at 2.76 Å [cuboctahedron]", "Pt1": "6 Pt (4 at 2.75 and 2 at 2.77 Å), 2 Pd at 2.76 Å and 4 Cr at 2.76 Å [cuboctahedron]", "Pt2": "4 Cr (1 at 2.75, 2 at 2.76 and 1 at 2.77 Å), 6 Pt (2 at 2.75 and 4 at 2.76 Å) and 2 Pd at 2.77 Å [cuboctahedron]", "Pt3": "1 Pd at 2.75 Å, 7 Pt (6 at 2.76 and 1 at 2.77 Å) and 4 Cr at 2.76 Å [cuboctahedron]"}, "shortest_distances_of_other_pairs_Å": {"Cr–Cr": 3.9, "Pd–Pd": 3.9}, "lowest_mixture_of_other_formulas": [{"formula": "CrPt2", "space_group": "I4/mmm", "share_of_atoms": 0.6, "formation_energy_eV_per_atom": -0.413, "structure_is_from": "our own calculations"}, {"formula": "CrPd2Pt5", "space_group": "I4/mmm", "share_of_atoms": 0.3, "formation_energy_eV_per_atom": -0.201, "structure_is_by_analogy": true}, {"formula": "CrPd4Pt3", "space_group": "Immm", "share_of_atoms": 0.1, "formation_energy_eV_per_atom": -0.171, "structure_is_by_analogy": true}], "energy_above_that_mixture_meV_per_atom": 16}, "notes_on_the_results": {"notes": ["The relaxed crystal is itself among the listed phases, one built by analogy with a form of Mn₂PdPt₅."]}, "run_times": {"relaxation_and_ground_state": ["The learned potential PET-OMat, first guess at the structure, which DFT may not use (16 atoms): 9 s on 4 vCPUs (AMD EPYC).", "Our DFT code, r²SCAN single point (16 atoms, 48 k-points, spin-polarised): 14 s on 4 vCPUs (AMD EPYC).", "Our DFT code, r²SCAN single point, 19 runs (spin-polarised): from 11 s (16 atoms, 140 k-points, light settings) to 72 s (32 atoms, 210 k-points) on 16 vCPUs (AMD EPYC), summing to 9.4 min.", "Our DFT code, r²SCAN relaxation, 2 runs (spin-polarised): 22 s (16 atoms, 180 k-points, 4 steps) and 66 s (32 atoms, 90 k-points, 5 steps) on 16 vCPUs (AMD EPYC).", "Our DFT code, r²SCAN single point with band energies (32 atoms, 210 k-points, bands at 108 k-points, spin-polarised): 2.2 min on 16 vCPUs (AMD EPYC).", "Our DFT code, r²SCAN single point with density of states (32 atoms, 54 k-points, 432-point k-mesh for the density of states, spin-polarised): 95 s on 16 vCPUs (AMD EPYC).", "Our DFT code, r²SCAN+SOC single point with density of states (32 atoms, 54 k-points, 432-point k-mesh for the density of states): 5.7 min on 16 vCPUs (AMD EPYC).", "Together these used 5.5 vCPU-hours."]}}